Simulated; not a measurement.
{"material": "amorphous P₂O₅ on Ge", "family": "amorphous insulators on silicon, germanium and other cubic channels", "design": {"channel": "Ge", "host": "P", "guest": null, "share": 0.1, "nitrogen": 0}, "what": "one periodic stack of amorphous P₂O₅ and Ge(001), with two interfaces", "formula": "Ge88O111P38", "method": "A stack is periodic, with two abrupt interfaces on Ge(001), and has no native oxide, interlayer, hydrogen or fixed charge. The insulator has just enough extra anions to take the electrons of the faces' cut bonds. The insulator was melted and quenched between the faces by the learned potential PET-MAD, with every mass set to 25 u, under restraints that keep the channel whole, its back bonds free of anions, the anions apart and the film unpolarised. Then r²SCAN relaxed it for up to about eight steps at one k-point, with the channel's inner planes held, and lined up the two sides by the potentials at their atoms. The insulator's edges are medians over 6 cells of the glass alone, which PET-MAD quenched and r²SCAN relaxed. They are from PBE0 with 1/ε∞ of exact exchange, in one snapshot of PET-MAD's zero-point and 300 K vibrations. The channel's edges are HSE06's at r²SCAN's lattice, with the valence edge raised as spin–orbit coupling raises r²SCAN's. The code is our DFT code, but for the channel's lattice and spin–orbit shift and the glass's ε∞, which are VASP's.", "check_against_measurements": {"summary": "This method failed its check, against internal photoemission from one group on 12 channels and photoemission from seven groups on silicon. Between channels, a change in the insulator's conduction edge over the channel's valence edge was 0.68 eV off (root mean square), where 0.5 was allowed and predicting no change gives 0.70. A change of insulator was 0.69 eV off for electrons, against 0.64, and 0.87 for holes, against 0.92. Without silica, both were about twice as far off as predicting no change. Against internal photoemission, the conduction edges of insulators other than silica lay 0.5 eV too low on silicon, on average, and 0.5 eV too high on germanium. Barriers for holes were 0.7 eV too high on average, and Al₂O₃'s and HfO₂'s on silicon 0.9 to 2.3 eV too high. Nine of the alloy channels weren't compared, SiGe among them. The channel's gap, which the barrier for electrons subtracts, is unchecked, as are the density, the permittivity and the bonds.", "properties": {}}, "caveats": ["The potential feels no long-range field, and it sets where the ions near the interface end up, and so the interface's dipole. Melting eight pairs again in r²SCAN moved their mean barriers by up to 0.7 eV, and the standard errors leave that out.", "A stack has a gap if r²SCAN gives it over 0.3 eV at its one k-point. The others are averaged in, and the mean is unsound if they are the majority.", "By our own rule, a cell is partly crystallised if its cations' strongest Bragg peak is over half a perfect crystal's. Glassy ones have 0.15 to 0.4 of it, and some lie between.", "The hybrid's gaps of these glasses can miss those of real films by about 2 eV either way. Silica's is 9.9 eV against a measured 8.9 (Afanas'ev and Stesmans, 2000)."], "this_stack": {"electron_barrier_ev": null, "hole_barrier_ev": null, "r2scan_gap_at_one_k_point_ev": 0.124}, "mean_of_all_stacks": {"electron_barrier_ev": null, "hole_barrier_ev": null, "percent_with_a_gap": 20.0}, "partly_crystallised": false, "strongest_bragg_peak_of_the_cations": 0.185, "mean_atom_of_the_channel_faces": {"bonds_to_insulator_anions": 2.375, "bonds_to_insulator_cations": 0.0, "bonds_along_the_face": 0.125, "share_with_under_four_bonds": 0.0}, "largest_force_left_ev_angstrom": 0.131, "quench_ps": 14.4, "structure_from_learned_potential": {"lattice_angstrom": [[11.361, 0.0, 0.0], [0.0, 11.361, 0.0], [0.0, 0.0, 37.105]], "sites_fractional": [["Ge", 0.9952, 0.105, 0.402], ["Ge", 0.242, 0.2355, 0.3808], ["Ge", 0.9999, 0.5463, 0.3825], ["Ge", 0.1761, 0.7719, 0.391], ["Ge", 0.5402, 0.0113, 0.391], ["Ge", 0.6824, 0.2078, 0.3826], ["Ge", 0.5277, 0.5481, 0.3849], ["Ge", 0.6911, 0.7933, 0.3947], ["Ge", 0.1196, 0.389, 0.3488], ["Ge", 0.3895, 0.124, 0.3448], ["Ge", 0.0986, 0.9067, 0.3436], ["Ge", 0.3578, 0.648, 0.3505], ["Ge", 0.6219, 0.3854, 0.3462], ["Ge", 0.8604, 0.1304, 0.3482], ["Ge", 0.616, 0.8816, 0.3394], ["Ge", 0.8616, 0.6526, 0.3429], ["Ge", 0.9997, 0.2541, 0.3094], ["Ge", 0.2541, 0.0009, 0.3076], ["Ge", 0.0041, 0.7554, 0.3055], ["Ge", 0.2543, 0.5038, 0.3091], ["Ge", 0.502, 0.2574, 0.3065], ["Ge", 0.7547, 0.9997, 0.3061], ["Ge", 0.493, 0.7433, 0.3062], ["Ge", 0.7562, 0.5035, 0.3072], ["Ge", 0.125, 0.125, 0.2679], ["Ge", 0.375, 0.375, 0.2679], ["Ge", 0.125, 0.625, 0.2679], ["Ge", 0.375, 0.875, 0.2679], ["Ge", 0.625, 0.125, 0.2679], ["Ge", 0.875, 0.375, 0.2679], ["Ge", 0.625, 0.625, 0.2679], ["Ge", 0.875, 0.875, 0.2679], ["Ge", 0.0, 0.0, 0.2296], ["Ge", 0.25, 0.25, 0.2296], ["Ge", 0.0, 0.5, 0.2296], ["Ge", 0.25, 0.75, 0.2296], ["Ge", 0.5, 0.0, 0.2296], ["Ge", 0.75, 0.25, 0.2296], ["Ge", 0.5, 0.5, 0.2296], ["Ge", 0.75, 0.75, 0.2296], ["Ge", 0.125, 0.375, 0.1914], ["Ge", 0.375, 0.125, 0.1914], ["Ge", 0.125, 0.875, 0.1914], ["Ge", 0.375, 0.625, 0.1914], ["Ge", 0.625, 0.375, 0.1914], ["Ge", 0.875, 0.125, 0.1914], ["Ge", 0.625, 0.875, 0.1914], ["Ge", 0.875, 0.625, 0.1914], ["Ge", 0.0, 0.25, 0.1531], ["Ge", 0.25, 0.0, 0.1531], ["Ge", 0.0, 0.75, 0.1531], ["Ge", 0.25, 0.5, 0.1531], ["Ge", 0.5, 0.25, 0.1531], ["Ge", 0.75, 0.0, 0.1531], ["Ge", 0.5, 0.75, 0.1531], ["Ge", 0.75, 0.5, 0.1531], ["Ge", 0.125, 0.125, 0.1148], ["Ge", 0.375, 0.375, 0.1148], ["Ge", 0.125, 0.625, 0.1148], ["Ge", 0.375, 0.875, 0.1148], ["Ge", 0.625, 0.125, 0.1148], ["Ge", 0.875, 0.375, 0.1148], ["Ge", 0.625, 0.625, 0.1148], ["Ge", 0.875, 0.875, 0.1148], ["Ge", 0.0033, 0.9954, 0.0773], ["Ge", 0.2535, 0.2483, 0.0737], ["Ge", 0.0001, 0.4954, 0.0739], ["Ge", 0.26, 0.7398, 0.0777], ["Ge", 0.491, 0.0105, 0.0762], ["Ge", 0.7512, 0.2528, 0.0763], ["Ge", 0.5039, 0.4889, 0.0767], ["Ge", 0.7609, 0.7464, 0.0775], ["Ge", 0.1217, 0.3605, 0.0338], ["Ge", 0.3741, 0.1281, 0.0299], ["Ge", 0.1301, 0.8594, 0.0427], ["Ge", 0.3753, 0.6065, 0.0388], ["Ge", 0.6152, 0.3599, 0.0359], ["Ge", 0.8623, 0.1092, 0.0414], ["Ge", 0.6293, 0.8811, 0.0477], ["Ge", 0.8667, 0.6151, 0.0351], ["Ge", 0.0051, 0.1989, 0.9986], ["Ge", 0.2223, 0.993, 0.9987], ["Ge", 0.0281, 0.7217, 0.0014], ["Ge", 0.2313, 0.5083, 0.997], ["Ge", 0.5389, 0.2038, 0.9853], ["Ge", 0.7239, 0.9913, 0.9984], ["Ge", 0.5219, 0.7388, 0.0147], ["Ge", 0.6953, 0.5233, 0.9976], ["O", 0.6964, 0.5051, 0.4647], ["O", 0.682, 0.1405, 0.9897], ["O", 0.3166, 0.3078, 0.9022], ["P", 0.0671, 0.6923, 0.6731], ["P", 0.3601, 0.5348, 0.6368], ["O", 0.9149, 0.4069, 0.9121], ["O", 0.403, 0.9922, 0.415], ["O", 0.9562, 0.2466, 0.9557], ["O", 0.3347, 0.285, 0.4924], ["O", 0.8317, 0.0469, 0.5706], ["P", 0.6173, 0.1185, 0.6298], ["O", 0.7366, 0.78, 0.7391], ["P", 0.1176, 0.4943, 0.6637], ["O", 0.8289, 0.7999, 0.4194], ["O", 0.2979, 0.099, 0.878], ["O", 0.0021, 0.2158, 0.8876], ["P", 0.244, 0.3242, 0.9382], ["O", 0.4848, 0.2467, 0.5366], ["O", 0.4981, 0.0159, 0.7089], ["O", 0.0681, 0.0418, 0.9823], ["O", 0.3671, 0.9467, 0.566], ["O", 0.394, 0.8882, 0.4777], ["O", 0.259, 0.4867, 0.6614], ["O", 0.969, 0.0989, 0.6269], ["O", 0.6495, 0.9269, 0.9572], ["O", 0.179, 0.7288, 0.4854], ["O", 0.751, 0.1577, 0.6251], ["O", 0.2668, 0.9284, 0.9566], ["O", 0.1629, 0.3947, 0.4649], ["O", 0.2934, 0.2566, 0.427], ["O", 0.0342, 0.824, 0.963], ["O", 0.2417, 0.2202, 0.9624], ["O", 0.3794, 0.8814, 0.6675], ["O", 0.1447, 0.6192, 0.3886], ["O", 0.2921, 0.5588, 0.6001], ["P", 0.3667, 0.3002, 0.7966], ["O", 0.868, 0.43, 0.3968], ["P", 0.8144, 0.4891, 0.9275], ["O", 0.5742, 0.2144, 0.6583], ["O", 0.1399, 0.117, 0.3861], ["O", 0.0083, 0.0392, 0.4456], ["O", 0.5743, 0.5085, 0.9644], ["O", 0.4278, 0.7859, 0.7967], ["O", 0.2159, 0.5965, 0.5403], ["O", 0.6256, 0.9115, 0.4192], ["O", 0.5341, 0.2692, 0.7226], ["P", 0.6461, 0.2639, 0.6924], ["O", 0.5254, 0.396, 0.4902], ["P", 0.364, 0.2067, 0.8757], ["O", 0.0837, 0.608, 0.6381], ["O", 0.2959, 0.8, 0.4215], ["O", 0.0626, 0.382, 0.6586], ["P", 0.4133, 0.7234, 0.7602], ["P", 0.6418, 0.7165, 0.722], ["O", 0.6286, 0.1082, 0.8377], ["P", 0.5517, 0.5069, 0.4656], ["O", 0.538, 0.676, 0.7486], ["O", 0.859, 0.5022, 0.6944], ["O", 0.6998, 0.4194, 0.916], ["P", 0.9944, 0.295, 0.9178], ["P", 0.517, 0.8639, 0.8225], ["O", 0.5429, 0.2999, 0.9477], ["P", 0.5499, 0.9783, 0.9346], ["O", 0.3781, 0.6705, 0.6513], ["P", 0.941, 0.7441, 0.4348], ["P", 0.7975, 0.4597, 0.4903], ["O", 0.8674, 0.9344, 0.9855], ["O", 0.9495, 0.6125, 0.4281], ["O", 0.0993, 0.581, 0.6981], ["P", 0.8965, 0.6962, 0.512], ["O", 0.6319, 0.652, 0.4024], ["P", 0.5303, 0.2382, 0.7627], ["P", 0.9734, 0.9457, 0.9587], ["O", 0.6559, 0.6778, 0.9984], ["O", 0.4072, 0.1804, 0.7744], ["O", 0.8254, 0.6104, 0.9161], ["O", 0.0199, 0.687, 0.5334], ["O", 0.3918, 0.8341, 0.7325], ["P", 0.8704, 0.1294, 0.6044], ["O", 0.5985, 0.0115, 0.897], ["P", 0.6233, 0.1362, 0.8782], ["P", 0.4704, 0.8935, 0.703], ["O", 0.1013, 0.9807, 0.5052], ["O", 0.9533, 0.9949, 0.9234], ["O", 0.4307, 0.8428, 0.9897], ["P", 0.8691, 0.3345, 0.4251], ["O", 0.6244, 0.7994, 0.8313], ["O", 0.7201, 0.1977, 0.895], ["O", 0.9302, 0.7673, 0.4769], ["P", 0.4725, 0.268, 0.4941], ["O", 0.8815, 0.1554, 0.5086], ["O", 0.0476, 0.8123, 0.4221], ["O", 0.4576, 0.8808, 0.9251], ["O", 0.7539, 0.2625, 0.4247], ["P", 0.8247, 0.1602, 0.5433], ["O", 0.5008, 0.2045, 0.883], ["P", 0.338, 0.9117, 0.4433], ["O", 0.8804, 0.3863, 0.4641], ["P", 0.6727, 0.0426, 0.7988], ["O", 0.6211, 0.3645, 0.5806], ["O", 0.5518, 0.1559, 0.5935], ["O", 0.5659, 0.7996, 0.6936], ["O", 0.8168, 0.4697, 0.9698], ["O", 0.3639, 0.2756, 0.838], ["O", 0.6622, 0.6068, 0.6983], ["O", 0.189, 0.8092, 0.5515], ["O", 0.4861, 0.0791, 0.9531], ["P", 0.3038, 0.7846, 0.6512], ["O", 0.8032, 0.7432, 0.534], ["P", 0.2301, 0.2859, 0.4631], ["O", 0.968, 0.7685, 0.6781], ["O", 0.4398, 0.9299, 0.8467], ["O", 0.4687, 0.4706, 0.6372], ["O", 0.5061, 0.6178, 0.4787], ["P", 0.5907, 0.2534, 0.5645], ["O", 0.422, 0.5012, 0.5466], ["O", 0.3184, 0.6392, 0.7572], ["O", 0.5613, 0.9663, 0.7903], ["O", 0.9771, 0.2557, 0.4205], ["O", 0.2926, 0.438, 0.9566], ["O", 0.5237, 0.1808, 0.4703], ["O", 0.7084, 0.4509, 0.7467], ["O", 0.1172, 0.3646, 0.9262], ["P", 0.5675, 0.4258, 0.931], ["O", 0.2187, 0.9885, 0.4455], ["O", 0.5151, 0.4639, 0.4273], ["O", 0.5974, 0.9957, 0.6381], ["O", 0.1905, 0.7704, 0.6735], ["O", 0.2664, 0.3635, 0.7831], ["O", 0.6635, 0.3942, 0.6826], ["P", 0.3388, 0.5852, 0.56], ["O", 0.1556, 0.1746, 0.4751], ["O", 0.3847, 0.719, 0.5637], ["P", 0.3616, 0.8289, 0.9529], ["P", 0.3097, 0.8353, 0.5706], ["O", 0.6875, 0.1836, 0.5416], ["O", 0.741, 0.1907, 0.7053], ["O", 0.4867, 0.4589, 0.9026], ["O", 0.7638, 0.3989, 0.5228], ["O", 0.1237, 0.6115, 0.9842], ["P", 0.1195, 0.0388, 0.4708], ["O", 0.8833, 0.5673, 0.497], ["O", 0.5005, 0.3493, 0.7876], ["O", 0.3226, 0.7107, 0.9442], ["P", 0.7424, 0.4861, 0.7101], ["P", 0.1524, 0.709, 0.5228], ["O", 0.2654, 0.8172, 0.6128], ["O", 0.8773, 0.2393, 0.576], ["O", 0.636, 0.1675, 0.7744]]}, "structure_after_r2scan": {"lattice_angstrom": [[11.361, 0.0, 0.0], [0.0, 11.361, 0.0], [0.0, 0.0, 37.105]], "sites_fractional": [["Ge", 0.9836, 0.1013, 0.4005], ["Ge", 0.2305, 0.2299, 0.3792], ["Ge", 0.9909, 0.54, 0.3848], ["Ge", 0.1728, 0.7586, 0.3967], ["Ge", 0.5345, 0.0088, 0.3916], ["Ge", 0.6747, 0.2047, 0.3847], ["Ge", 0.5207, 0.5473, 0.3867], ["Ge", 0.6823, 0.794, 0.3941], ["Ge", 0.1142, 0.3882, 0.3477], ["Ge", 0.3879, 0.1252, 0.3458], ["Ge", 0.1312, 0.8758, 0.343], ["Ge", 0.3539, 0.6481, 0.3493], ["Ge", 0.6173, 0.383, 0.3483], ["Ge", 0.8498, 0.136, 0.3472], ["Ge", 0.6126, 0.881, 0.3382], ["Ge", 0.8632, 0.6411, 0.3417], ["Ge", 0.997, 0.2528, 0.3091], ["Ge", 0.2586, 0.0045, 0.3073], ["Ge", 0.0008, 0.7535, 0.306], ["Ge", 0.2508, 0.5028, 0.3088], ["Ge", 0.5014, 0.2564, 0.3066], ["Ge", 0.7531, 0.9989, 0.3057], ["Ge", 0.4906, 0.7421, 0.3058], ["Ge", 0.7487, 0.4991, 0.3074], ["Ge", 0.125, 0.125, 0.2679], ["Ge", 0.375, 0.375, 0.2679], ["Ge", 0.125, 0.625, 0.2679], ["Ge", 0.375, 0.875, 0.2679], ["Ge", 0.625, 0.125, 0.2679], ["Ge", 0.875, 0.375, 0.2679], ["Ge", 0.625, 0.625, 0.2679], ["Ge", 0.875, 0.875, 0.2679], ["Ge", 0.0, 0.0, 0.2296], ["Ge", 0.25, 0.25, 0.2296], ["Ge", 0.0, 0.5, 0.2296], ["Ge", 0.25, 0.75, 0.2296], ["Ge", 0.5, 0.0, 0.2296], ["Ge", 0.75, 0.25, 0.2296], ["Ge", 0.5, 0.5, 0.2296], ["Ge", 0.75, 0.75, 0.2296], ["Ge", 0.125, 0.375, 0.1914], ["Ge", 0.375, 0.125, 0.1914], ["Ge", 0.125, 0.875, 0.1914], ["Ge", 0.375, 0.625, 0.1914], ["Ge", 0.625, 0.375, 0.1914], ["Ge", 0.875, 0.125, 0.1914], ["Ge", 0.625, 0.875, 0.1914], ["Ge", 0.875, 0.625, 0.1914], ["Ge", 0.0, 0.25, 0.1531], ["Ge", 0.25, 0.0, 0.1531], ["Ge", 0.0, 0.75, 0.1531], ["Ge", 0.25, 0.5, 0.1531], ["Ge", 0.5, 0.25, 0.1531], ["Ge", 0.75, 0.0, 0.1531], ["Ge", 0.5, 0.75, 0.1531], ["Ge", 0.75, 0.5, 0.1531], ["Ge", 0.125, 0.125, 0.1148], ["Ge", 0.375, 0.375, 0.1148], ["Ge", 0.125, 0.625, 0.1148], ["Ge", 0.375, 0.875, 0.1148], ["Ge", 0.625, 0.125, 0.1148], ["Ge", 0.875, 0.375, 0.1148], ["Ge", 0.625, 0.625, 0.1148], ["Ge", 0.875, 0.875, 0.1148], ["Ge", 0.0005, 0.9986, 0.0773], ["Ge", 0.2503, 0.2512, 0.0741], ["Ge", 0.9972, 0.4973, 0.0737], ["Ge", 0.2582, 0.7423, 0.0776], ["Ge", 0.4894, 0.0111, 0.0764], ["Ge", 0.7494, 0.2557, 0.0762], ["Ge", 0.5031, 0.4898, 0.0761], ["Ge", 0.7579, 0.7499, 0.0771], ["Ge", 0.119, 0.3633, 0.0335], ["Ge", 0.3694, 0.1303, 0.031], ["Ge", 0.1287, 0.865, 0.0428], ["Ge", 0.3746, 0.61, 0.0383], ["Ge", 0.6214, 0.3685, 0.0346], ["Ge", 0.8584, 0.111, 0.0411], ["Ge", 0.6282, 0.886, 0.0459], ["Ge", 0.8655, 0.6204, 0.0348], ["Ge", 0.0005, 0.2012, 0.9992], ["Ge", 0.2173, 0.9979, 0.9987], ["Ge", 0.0264, 0.7291, 0.003], ["Ge", 0.2267, 0.5147, 0.9978], ["Ge", 0.5286, 0.2132, 0.9895], ["Ge", 0.7196, 0.0018, 0.9975], ["Ge", 0.5203, 0.7419, 0.0139], ["Ge", 0.6992, 0.5352, 0.9953], ["O", 0.6883, 0.4936, 0.4675], ["O", 0.6737, 0.1504, 0.9886], ["O", 0.2875, 0.3197, 0.9007], ["P", 0.0036, 0.6827, 0.6831], ["P", 0.2914, 0.5115, 0.6467], ["O", 0.8951, 0.3941, 0.9088], ["O", 0.3919, 0.9782, 0.4121], ["O", 0.9414, 0.2527, 0.9575], ["O", 0.3155, 0.2932, 0.4902], ["O", 0.7886, 0.034, 0.5722], ["P", 0.5793, 0.1142, 0.6313], ["O", 0.6994, 0.7772, 0.7333], ["P", 0.0492, 0.4828, 0.6778], ["O", 0.8294, 0.8055, 0.414], ["O", 0.293, 0.0952, 0.8907], ["O", 0.0196, 0.2149, 0.8921], ["P", 0.2264, 0.3374, 0.9392], ["O", 0.4569, 0.2357, 0.5354], ["O", 0.4301, 0.0166, 0.706], ["O", 0.0621, 0.0453, 0.9821], ["O", 0.3489, 0.9059, 0.5789], ["O", 0.3865, 0.9047, 0.479], ["O", 0.1912, 0.4781, 0.6732], ["O", 0.9278, 0.0705, 0.6286], ["O", 0.6457, 0.9422, 0.9549], ["O", 0.1474, 0.6964, 0.4907], ["O", 0.7149, 0.1489, 0.627], ["O", 0.2599, 0.9301, 0.9571], ["O", 0.1391, 0.3865, 0.4605], ["O", 0.2775, 0.2476, 0.4259], ["O", 0.0284, 0.8254, 0.9631], ["O", 0.2262, 0.2324, 0.9628], ["O", 0.321, 0.8645, 0.6686], ["O", 0.1365, 0.6081, 0.3926], ["O", 0.2227, 0.5257, 0.6093], ["P", 0.3346, 0.3008, 0.8006], ["O", 0.8657, 0.4257, 0.3987], ["P", 0.7897, 0.4776, 0.9211], ["O", 0.536, 0.2105, 0.6591], ["O", 0.1263, 0.1127, 0.3823], ["O", 0.999, 0.0337, 0.4439], ["O", 0.5667, 0.5031, 0.967], ["O", 0.3469, 0.7477, 0.7964], ["O", 0.1447, 0.5872, 0.5517], ["O", 0.619, 0.9103, 0.42], ["O", 0.4929, 0.265, 0.724], ["P", 0.6035, 0.2623, 0.6941], ["O", 0.5111, 0.3939, 0.4932], ["P", 0.3368, 0.2081, 0.8794], ["O", 0.0139, 0.5899, 0.65], ["O", 0.2895, 0.7901, 0.4274], ["O", 0.9998, 0.3669, 0.6761], ["P", 0.3639, 0.7108, 0.7571], ["P", 0.5933, 0.7199, 0.7213], ["O", 0.5345, 0.0846, 0.8347], ["P", 0.5442, 0.5034, 0.4683], ["O", 0.5019, 0.6959, 0.753], ["O", 0.7995, 0.5209, 0.6892], ["O", 0.6838, 0.3855, 0.9229], ["P", 0.987, 0.298, 0.9198], ["P", 0.4313, 0.8295, 0.8247], ["O", 0.5038, 0.3014, 0.9501], ["P", 0.5371, 0.991, 0.9359], ["O", 0.3177, 0.6497, 0.6562], ["P", 0.929, 0.7438, 0.4344], ["P", 0.7922, 0.4522, 0.4925], ["O", 0.8609, 0.9355, 0.9843], ["O", 0.9327, 0.6121, 0.4285], ["O", 0.0344, 0.5769, 0.7104], ["P", 0.8628, 0.6973, 0.5105], ["O", 0.6269, 0.6513, 0.4031], ["P", 0.477, 0.2145, 0.7623], ["P", 0.9679, 0.9471, 0.9582], ["O", 0.65, 0.6868, 0.9934], ["O", 0.3409, 0.1921, 0.7704], ["O", 0.7766, 0.5793, 0.8981], ["O", 0.9756, 0.7112, 0.5361], ["O", 0.3404, 0.8346, 0.7351], ["P", 0.8318, 0.1113, 0.6066], ["O", 0.5739, 0.0347, 0.8978], ["P", 0.5829, 0.1416, 0.8703], ["P", 0.4109, 0.8914, 0.7036], ["O", 0.092, 0.9703, 0.503], ["O", 0.9498, 0.9945, 0.9226], ["O", 0.4256, 0.8468, 0.99], ["P", 0.8646, 0.3293, 0.4268], ["O", 0.5369, 0.7635, 0.8346], ["O", 0.6958, 0.1993, 0.8701], ["O", 0.9022, 0.7673, 0.4755], ["P", 0.4516, 0.2678, 0.4936], ["O", 0.8544, 0.1404, 0.5114], ["O", 0.0436, 0.8051, 0.4251], ["O", 0.4517, 0.8877, 0.9256], ["O", 0.7484, 0.2605, 0.4262], ["P", 0.7941, 0.1485, 0.5455], ["O", 0.4755, 0.2264, 0.8805], ["P", 0.3299, 0.9121, 0.4442], ["O", 0.876, 0.3814, 0.4658], ["P", 0.5916, 0.0045, 0.8008], ["O", 0.5846, 0.3654, 0.5783], ["O", 0.5202, 0.1555, 0.594], ["O", 0.5123, 0.8034, 0.6945], ["O", 0.8137, 0.5024, 0.9623], ["O", 0.3122, 0.2399, 0.8377], ["O", 0.5959, 0.6045, 0.699], ["O", 0.1631, 0.804, 0.5527], ["O", 0.4715, 0.0825, 0.9574], ["P", 0.2426, 0.7639, 0.6565], ["O", 0.7544, 0.7336, 0.527], ["P", 0.2122, 0.2816, 0.4612], ["O", 0.9134, 0.7695, 0.687], ["O", 0.3494, 0.8923, 0.848], ["O", 0.3968, 0.442, 0.6469], ["O", 0.5034, 0.6156, 0.4816], ["P", 0.5595, 0.2496, 0.5645], ["O", 0.3377, 0.4651, 0.552], ["O", 0.2922, 0.6191, 0.741], ["O", 0.4779, 0.9294, 0.7925], ["O", 0.9707, 0.2494, 0.4211], ["O", 0.2825, 0.4491, 0.956], ["O", 0.5013, 0.1849, 0.4681], ["O", 0.6727, 0.4561, 0.7457], ["O", 0.0976, 0.3825, 0.9306], ["P", 0.5507, 0.4213, 0.934], ["O", 0.2084, 0.986, 0.4432], ["O", 0.5085, 0.4639, 0.4295], ["O", 0.5551, 0.9919, 0.6387], ["O", 0.1341, 0.752, 0.6802], ["O", 0.2618, 0.4005, 0.7922], ["O", 0.6158, 0.3923, 0.6831], ["P", 0.2678, 0.5538, 0.5693], ["O", 0.1453, 0.1676, 0.4751], ["O", 0.33, 0.6799, 0.574], ["P", 0.3571, 0.8331, 0.9533], ["P", 0.2714, 0.8064, 0.579], ["O", 0.6596, 0.1825, 0.5423], ["O", 0.7012, 0.1914, 0.7062], ["O", 0.4806, 0.465, 0.9042], ["O", 0.7639, 0.39, 0.5252], ["O", 0.1176, 0.6166, 0.9855], ["P", 0.109, 0.0327, 0.4694], ["O", 0.8742, 0.5643, 0.4981], ["O", 0.4787, 0.3124, 0.7933], ["O", 0.3208, 0.7141, 0.9444], ["P", 0.6904, 0.4928, 0.7083], ["P", 0.1116, 0.7009, 0.5279], ["O", 0.2001, 0.7884, 0.6174], ["O", 0.8498, 0.2217, 0.579], ["O", 0.5609, 0.114, 0.7685]]}, "definitions": "The barrier for holes is the channel's valence edge less the insulator's, and that for electrons is the insulator's conduction edge less the channel's. By our own rule, the glass's valence edge passes over one filled level for every 20 anions, which in oxides usually puts it 0.2 to 0.7 eV under the highest, and with nitrogen can put it further. Its conduction edge passes over up to as many empty levels that are spread over fewer than ten atoms.", "notes_on_the_results": {"why_null": "Most of this design's stacks have no gap, so charge can cross their interfaces and pin the line-up. The mean barriers are left null, as are those of each stack with no gap."}, "run_times": ["r²SCAN and HSE06 on the channel's crystal in our DFT code (8 atoms): 44 s on 16 vCPUs (Intel Xeon).", "melt, quench and vibrations of the glass with PET-MAD, 6 runs (112 atoms): 2,227 to 4,585 s each on 4 vCPUs (AMD EPYC).", "r²SCAN relaxation of the glass in our DFT code, 6 runs (112 atoms): 419 to 1,302 s each on 16 vCPUs (AMD EPYC, Intel Xeon).", "levels of the glass in our DFT code, once with HSE06 and twice with dielectric-dependent PBE0, 6 runs (112 atoms): 231 to 445 s each on 16 vCPUs (AMD EPYC, Intel Xeon).", "melt and quench of the insulator on the channel with PET-MAD, 10 runs (237 atoms): 768 to 1,242 s each on 16 vCPUs (AMD EPYC, Intel Xeon).", "r²SCAN relaxation of the stack in our DFT code, 10 runs (237 atoms): 431 to 794 s each on 16 vCPUs (AMD EPYC, Intel Xeon)."]}